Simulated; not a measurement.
{"formula": "ZnInGaO4", "space_group": "R3m", "property": "point defect", "of": {"defect": "N on O's site", "site": ["O", "3a", 0, 0, 0.0977]}, "method": {"name": "HSE06 supercell at one k-point, with the atoms relaxed from where r²SCAN left them after a search in PBEsol, and corrected for its size", "program": "VASP 6.6.1, with our DFT code for the band gap and the permittivities, and pydefect 0.10.1 for the correction", "known_error": "Only two deep acceptors' levels were checked, which were 0.06 and 0.13 eV deeper than measured; those tests had no relaxation in the hybrid."}, "notes": ["Only the nearest neighbours are listed, so longer bonds may be left out. An element's sites are numbered in the order in which the structure lists them.", "The remaining notes are on the crystal's structure and ground state.", "The gap of an oxide of Zn, Cd, In or tetravalent Sn in r²SCAN is often half the real one."], "caution": "Some of these results are doubtful; see the notes after them.", "structure": {"cell": {"a": 3.311, "c": 25.764}, "sites": [["Zn", "3a", 0, 0, 0], ["In", "3a", 0, 0, 0.2157], ["Ga", "3a", 0, 0, 0.4316], ["O", "3a", 0, 0, 0.0977], ["O", "3a", 0, 0, 0.3553], ["O", "3a", 0, 0, 0.5074], ["O", "3a", 0, 0, 0.9235]], "relaxed_in": "r²SCAN", "starting_structure": "a calculated one from the Materials Project"}, "values": {"host_band_gap_eV": 3.03, "stable_charges": [0, -1], "transition_levels": [{"charges": "0/-1", "above_valence_band_eV": 2.29, "below_conduction_band_eV": 0.74}], "capture_of_a_carrier": {"charge_before": -1, "captures": "hole", "zero_phonon_line_eV": 2.29, "relaxation_energy_eV": 0.96, "mean_phonon_energy_meV": 53, "huang_rhys_factor": 18.0, "classical_barrier_to_nonradiative_capture_eV": 0.47, "emission_peak_if_radiative_eV": 1.34, "emission_width_at_300_K_eV": 0.6}}, "ground_state": {"method": "r²SCAN", "program": "our DFT code", "energy_above_hull_meV_per_atom": 22, "magnetic_order": "none"}, "notes_on_the_results": {"notes": ["Charges from +1 to −1 were calculated, in a supercell of 63 atoms whose images lie 9.9 Å apart. There, at one mean-value k-point, away from Γ, VASP relaxed 30 defect structures with PBEsol, and then, with r²SCAN, the best at each charge that the defect held. A relaxation stops, often at its first step in the second functional, once it is predicted to gain under 4 meV more in the first or 8 meV in the second, and that gain is counted. One that runs out of steps may have up to 50 meV left. The size correction (after Kumagai and Oba) uses a static permittivity of 9.4 to 13.0 by axis. Each of three sites of O had its own search through the charges. The numbers here are for the site O1, on which the defect costs least in r²SCAN, to within 0.05 eV, at a charge of 0. Of the four sites that O has, only three were calculated.", "VASP then relaxed the perfect cell and three of the defect's structures in HSE06, on the same lattice. The perfect cell's atoms moved by up to 0.02 Å, which gained 0.02 eV, and the defect's structures were given the same moves beforehand. The valence-band top is the perfect cell's highest level, moved by r²SCAN's step from its k-point to the true top. The gap of 3.03 eV is HSE06's by our DFT code on r²SCAN's structure, plus the 0.02 eV by which relaxing widened it at the cell's k-point.", "With r²SCAN, VASP also ran the states that are stable or nearly so in a larger supercell, of 175 atoms whose images lie 12.8 Å apart, but at a charge of +1, a filled level lies too near an empty one there to be sure that it holds its electrons. So they all keep the first cell's energies, of which that state's is less sure than usual.", "As the Fermi level rises through the gap, the defect's charge goes from 0 to −1. (0/−1) lies 2.29 eV above the valence-band top and 0.74 eV below the conduction-band bottom. No positive state was found to be stable in the gap (though the crossing (+1/0) lies only 0.11 eV inside the valence band).", "Counting from the valence-band top, the study from r²SCAN's energies, in HSE06's gap of 3.01 eV on r²SCAN's structure, has (+1/0) at 0.51 eV; (0/−1) at 2.38 eV.", "At a charge of −1, it has 3 Ga at 1.87 Å and 1 Zn at 2.28 Å, where O had 3 Ga at 1.91 Å. At a charge of 0, with one unpaired electron and 71% of the atoms' spin on one N, it has 3 Ga at 1.93 Å, where O had 3 Ga at 1.91 Å.", "The defect's own relaxation in HSE06 gained 0.10 eV at +1, 0.02 eV at 0 and 0.01 eV at −1.", "At a charge of −1 the defect can capture a hole from the valence-band top, which frees 2.29 eV. The atoms then move, by 2.6 amu^½ Å in mass-weighted distance, and give 0.96 eV to phonons, so the emission peaks at 1.34 eV. Of that relaxation, 0.32 eV is the correction for the cell's size, mostly for the ions' polarisation beyond it. The motion and its forces are only those within the cell. By the forces that set off that motion, the phonons' mean energy is 53 meV, and so the Huang–Rhys factor is 18. That makes the band 0.53 eV wide at half its height in the cold, and 0.60 eV at 300 K. The two states' parabolas cross 0.47 eV up, which is the classical barrier to capture without light. Any error in HSE06's gap passes into these energies. Stiff modes rule the phonons' mean energy, so the Huang–Rhys factor is a lower bound. In our one test, HSE06 put the emission of C in GaN 0.6 eV too low.", "The levels on the other sites are only for information, and are from r²SCAN's energies, counted from HSE06's valence-band top. On O2 it costs 0.72 eV more in mid-gap, and has (+1/0) at 1.07 eV; (0/−1) at 2.00 eV. On O4 it costs 0.94 eV more in mid-gap, and has (+1/0) at 1.07 eV; (0/−1) at 1.69 eV.", "HSE06 often makes so wide a gap too narrow, by a few tenths of an eV or, in the widest, by over 2 eV, so levels may lie further from one edge or both than is given, and one just inside the true gap may be missed."]}, "run_times": {"this_property": ["Our DFT code, r²SCAN single point (7 atoms, 121 k-points): 4 s on 4 vCPUs (AMD EPYC).", "Our DFT code, HSE06 single point with band energies (7 atoms, 121 k-points, bands at 3 k-points): 31 s on 16 vCPUs (AMD EPYC).", "Our DFT code, r²SCAN single point with band energies (7 atoms, 432 k-points, bands at 4 k-points): 5 s on 4 vCPUs (AMD EPYC).", "Our DFT code, r²SCAN DFPT Γ-point phonons, permittivity and Born charges with their ground state (7 atoms, 256 k-points, 256-point k-mesh for the density and further k-points of its own for the field's response): 15 s on 16 vCPUs (AMD EPYC).", "pydefect, finite-size charge corrections, 44 runs: 1 to 3 s each on 4 vCPUs (AMD EPYC), summing to 99 s.", "Its runs, timed or not, include those on the perfect crystal, and the semilocal search for the defect's structures."]}}